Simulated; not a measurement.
{"material": "perovskite SrTiO₃ with 2 Al for Ti and 1 O vacancy in 8 formula units, in the lowest arrangement found, stress-free", "wanted": "its permittivity, soft modes and gap, as a capacitor's dielectric", "series": ["perovskite SrTiO₃ with n times 2 Al for Ti and 1 O vacancy, in the lowest arrangement found, stress-free: the share changes", "perovskite SrTiO₃ with 2 M for Ti and 1 O vacancy in 8 formula units, in the lowest arrangement found, stress-free: M changes", "perovskite ATiO₃ with 2 Al for Ti and 1 O vacancy in 8 formula units, in the lowest arrangement found, stress-free: A changes", "perovskite SrMO₃ with 2 Al for M and 1 O vacancy in 8 formula units, in the lowest arrangement found, stress-free: M changes"], "method": "Plane-wave PAW DFT in VASP 6.6.1 (a patched build, r10), at 0 K and without spin, in a neutral periodic cell, Sr₈Ti₆Al₂O₂₃. It has a cutoff of 600 eV, mostly the GW potentials, a correction for Pulay stress, and 8 k-points, moved a quarter of a step off Γ. The learned potential PET-MAD relaxed all 11 distinct arrangements of the added and missing atoms. It then searched for distortions from 188 shaken starts, and PBEsol relaxed its lowest 4 minima and went on from the lowest. The arrangements had two searches, of which the second and longer favoured symmetric ones, and replaced the first only if PBEsol put it 3 meV per formula unit lower. As the cell repeats, its added Al atoms form endless rows of sites under 4 Å apart. Each functional relaxed the atoms and the lattice itself, and went on downhill wherever a vibration at Γ was unstable, alone or with a strain, whose stiffness was taken from the learned potential. So only distortions with this cell's period were tried. Force constants are by central differences: along all 114 directions in PBEsol, and along the soft and polar ones (20 in r²SCAN+rVV10 and 22 in the LDA) in the others, with PBEsol's between the rest. Optical permittivities and Born charges are by perturbation theory, which VASP doesn't have for meta-GGAs. So each permittivity that is labelled r²SCAN+rVV10 has that functional's structure and forces, but PBEsol's optical part and Born charges on that structure. For fields of 1 MV/cm, the atoms are relaxed at fixed strain under the field's forces on their zero-field Born charges, with the symmetry that the field leaves. Gaps are on a finer mesh through Γ. A hybrid's is for the r²SCAN+rVV10 structure, as PBEsol's gap there plus the hybrid's change from it on a coarse mesh. The dielectric-dependent hybrid is PBE0 with its share of exact exchange set to 1 over PBEsol's mean optical permittivity there.", "definitions": "Permittivities are relative and at fixed strain, for one domain with classical ions at 0 K, and have no part from moving walls, hopping defects or carriers. a, b and c are the conventional axes of the ideal perovskite structure, as this cell deforms them. Where it shears them, values along a, b and c are along the three perpendicular directions that lie nearest to them. A mean is a third of the trace. A numerical range is for every force constant being 0.1 eV/Å² stiffer or softer, and a permittivity is given as over a value where a direction that carries a dipole is too flat to resolve. The permittivity between two fields is the change in electric displacement over the change in field, each applied to the relaxed cell. An axis's soft mode is the lowest transverse vibration that gives at least a tenth of the ions' permittivity along it, or else the one that gives most. Where several give about a tenth, a slight change in the forces can change which that is. A negative frequency is an imaginary one. A polar distortion is one that allows a polarisation which the ions on their ideal sites wouldn't, and may be only a dopant's off-centring. Shifts are from the nearest ideal sites, less the anions' mean shift. Their polarisation has no part from the electrons, and includes that of the atoms that move around a dopant or vacancy, which isn't ferroelectricity. Space groups hold within 0.012 Å, and coordinations are Hoppe's effective ones. A cell's framework is the bonds of the cations on Ti's sites, up to 1.3 times each one's mean length. The cell counts as its phase while it keeps most of the ideal framework's bonds, gains few others, and keeps roughly its shape, so it may be tilted, distorted, or rebuilt around a dopant.", "known_errors": ["Against measurements, where the first method is judged by marks that were set beforehand. In these checks alone, a cell with any polar distortion counts as having a 1/ε of 0, since none of the measured crystals is ferroelectric.", "1/ε of titanates and KTaO₃ at room temperature, in r²SCAN+rVV10, PBEsol and the LDA: 5 values are off by a mean 46%, 61% and 32%, or with signs −43%, −61% and −12% (mark 20%). That misses. Scored again afterwards, with each polar cell's own permittivity: 5 values are off by a mean 36%, 42% and 32%, or with signs −33%, −41% and −12%.", "1/ε of rutile, titanates and BaZrO₃ under 50 K, in r²SCAN+rVV10, PBEsol and the LDA: 6 values are off by a mean 32%, 49% and 31%, or with signs −27%, −49% and −2.7% (mark 20%). That misses.", "1/ε between undoped oxides or their axes, in r²SCAN+rVV10, PBEsol and the LDA: 20 changes are off by 23%, 24% and 26% of their mean size (mark 50%); the sign is right in 20, 20 and 20 of 20 (mark 80%). That passes. Scored again afterwards, with each polar cell's own permittivity: 20 changes are off by 24%, 26% and 26% of their mean size; the sign is right in 20, 19 and 20 of 20.", "1/ε with doping or alloying, in rutile, perovskites and MgO, where Al in rutile has only a sign, in r²SCAN+rVV10, PBEsol and the LDA: 7 changes are off by 132%, 122% and 136% of their mean size (mark 50%); the sign is right in 8, 5 and 7 of 10 (mark 80%). That misses. Scored again afterwards, with each polar cell's own permittivity: 7 changes are off by 62%, 72% and 63% of their mean size; the sign is right in 8, 6 and 7 of 10.", "Whether a crystal, alloy or strained film is ferroelectric when cold, in r²SCAN+rVV10, PBEsol and the LDA: it's right in 17, 15 and 17 of 19 (mark 80%). That passes.", "SrTiO₃'s permittivity between ±1 MV/cm at room temperature, from a fit that is probably extrapolated, and which of two directions in rutile a field lowers more, in r²SCAN+rVV10, PBEsol and the LDA: 1 value is off by 39%, 54% and 17%, or with signs 39%, 54% and 17% (mark 30%); the sign is right in 1, 1 and 1 of 1 (mark 100%). That misses.", "Undoped oxides' soft modes at room temperature, in r²SCAN+rVV10, PBEsol and the LDA: 11 values are off by a mean 17%, 27% and 15%, or with signs −14%, −27% and −9% (mark 15%). That misses.", "Undoped oxides' lattice constants at room temperature, in r²SCAN+rVV10, PBEsol and the LDA: 12 values are off by a mean 0.2%, 0.3% and 1.2%, or with signs −0.2%, −0.3% and −1.2% (mark 0.5%). That passes.", "Undoped oxides' optical permittivity, which for the first method is PBEsol's on its structure, in r²SCAN+rVV10, PBEsol and the LDA: 7 values are off by a mean 15%, 16% and 15%, or with signs 15%, 16% and 15% (mark 10%). That misses.", "Undoped oxides' gaps, mostly optical ones, in HSE06, the dielectric-dependent hybrid, r²SCAN+rVV10, PBEsol and the LDA: 18 values are off by a mean 8%, 6%, 29%, 42% and 40%, or with signs −2.6%, 3.0%, −29%, −42% and −40% (mark 10%); 11 changes are off by 38%, 20%, 38%, 48% and 43% of their mean size (mark 50%); the sign is right in 10, 11, 10, 9 and 10 of 11 (mark 80%). That passes.", "Undoped SrTiO₃ is slightly ferroelectric here in r²SCAN+rVV10 and PBEsol, but not in the LDA, so a change that undoes this can raise its permittivity. The real crystal isn't polar even when cold, because of its ions' quantum motion, which is left out here.", "A ferroelectric cell's permittivity is that of one frozen domain. So a dopant or strain that makes it more polar can lower it here, and yet raise it at room temperature, by bringing the Curie point nearer. No such permittivity has a check against measurements.", "A finer k-mesh moved a soft mode's force constant by up to 0.1 eV/Å² in rutile, anatase and SrTiO₃, which is about 3% of a permittivity of 100, and 30% of one of 1,000. Equivalent axes can differ by as much. Four cases were repeated whole on finer meshes, which moved their gaps by under 1%.", "In the first 63 repeats in Quantum ESPRESSO, with other potentials, PBEsol's 1/ε differed by a median 3%. Soft crystals differed more: KTaO₃'s permittivity was about 330 here and 2,500 there, and BaO's 109 and 75.", "A doped cell is one arrangement, and not an average over them. So the arrangement, and the cell's shape, can decide the sign of a change, and of a trend with the share.", "The learned potential slightly favours polar forms. Of the first 135 cells that were searched again from another seed, two ended lower, by 1 and 4 meV per formula unit. "], "doubts": ["Some of these results are doubtful; see the notes after them."], "principal_static_permittivities": {"r²SCAN+rVV10": [102, "over 83", 385], "LDA": [68.2, 79.6, 239]}, "optical_permittivity_along_a_b_c": {"LDA": [5.63, 5.54, 5.54]}, "its_share_of_the_ions'_permittivity": {"r²SCAN+rVV10": [0.99, 0.21, 0.21], "LDA": [0.69, 0.24, 0.24]}, "gap_eV": {"r²SCAN+rVV10": 2.03, "LDA": 1.71, "HSE06": 3.16, "dielectric-dependent hybrid": 3.25}, "dielectric-dependent_hybrid's_share_of_exact_exchange": 0.179, "space_group": {"r²SCAN+rVV10": "Amm2, barely polar", "PBEsol": "Amm2, with a polar distortion", "LDA": "Amm2, with a polar distortion"}, "a_b_c_A": {"r²SCAN+rVV10": [3.897, 3.855, 3.855], "LDA": [3.851, 3.818, 3.818]}, "angles_deg": {"r²SCAN+rVV10": [90.0, 90.0, 90.0], "LDA": [89.9, 90.0, 90.0]}, "volume_per_formula_unit_A3": {"r²SCAN+rVV10": 57.9, "LDA": 56.14}, "polarisation_of_the_ions'_shifts_by_formal_charges_uC_per_cm2": {"r²SCAN+rVV10": 0.1, "LDA": 1.3}, "what_explains_them_in_r²SCAN+rVV10": {"by_element": {"Sr": {"shortest_bond_A": 2.669, "coordination": 11.4, "largest_shift_A": 0.03}, "Ti": {"shortest_bond_A": 1.921, "coordination": 6.0, "largest_shift_A": 0.03}, "Al": {"shortest_bond_A": 1.756, "coordination": 4.9, "largest_shift_A": 0.19}, "O": {"largest_shift_A": 0.14}}, "framework's_bonds": {"ideal": 46, "lost": 0, "new": 0}, "cations_on_the_sites_beside_each_anion_vacancy": ["Al Al"], "valence_edge": {"elements'_shares": {"O": 0.99}}, "conduction_edge": {"elements'_shares": {"Ti": 0.95}}}, "r²SCAN+rVV10_structure": {"cell_A": [[7.795, 0.0, 0.0], [0.0, 7.709, 0.0], [0.0, 0.0, 7.709]], "fractional_positions": {"Sr": "0.0000 0.0007 0.9992; 0.0000 0.0007 0.5007; 0.0000 0.4993 0.9993; 0.0000 0.4992 0.5007; 0.5000 0.9975 0.0025; 0.5000 0.9975 0.4975; 0.5000 0.5024 0.0024; 0.5000 0.5025 0.4975", "Ti": "0.2536 0.2500 0.2500; 0.2484 0.7500 0.2500; 0.2536 0.7500 0.7500; 0.7464 0.2500 0.2500; 0.7516 0.7500 0.2500; 0.7464 0.7500 0.7500", "Al": "0.2253 0.2500 0.7500; 0.7747 0.2500 0.7500", "O": "0.2659 0.2500 0.9912; 0.0000 0.2492 0.2498; 0.2491 0.0002 0.2500; 0.2655 0.2500 0.5088; 0.0000 0.2503 0.7503; 0.2655 0.0088 0.7500; 0.2474 0.7500 0.9998; 0.0000 0.7509 0.2509; 0.2474 0.4998 0.2500; 0.2491 0.7500 0.5002; 0.0000 0.7498 0.7492; 0.2659 0.4912 0.7500; 0.7341 0.2500 0.9912; 0.5000 0.2509 0.2502; 0.7509 0.0002 0.2500; 0.7345 0.2500 0.5088; 0.7345 0.0088 0.7500; 0.7526 0.7500 0.9998; 0.5000 0.7492 0.2492; 0.7526 0.4998 0.2500; 0.7509 0.7500 0.5002; 0.5000 0.7502 0.7509; 0.7341 0.4912 0.7500"}}, "notes_on_the_results": {"doubts": ["In PBEsol a vibration that carries a dipole is so soft that the static permittivity along a (the most polarisable axis in PBEsol) is uncertain by more than 20%.", "The functionals differ more than twofold on the static permittivity along a (the most polarisable axis in PBEsol).", "In PBEsol and the LDA the cell is polar, so its permittivity may be a frozen ferroelectric's, and far from that at room temperature.", "In r²SCAN+rVV10 a vibration is so flat that the space group, and the directions of any tilts or polarisation, aren't settled."]}, "run_times": ["a search with the learned potential PET-MAD (39 atoms): 249 s on 16 vCPUs (AMD EPYC).", "a search with the learned potential PET-MAD (39 atoms): 232 s on 32 vCPUs (Intel Xeon).", "PBEsol relaxation in VASP, 5 runs (39 atoms): 189 to 727 s each on 32 vCPUs (AMD EPYC, Intel Xeon).", "PBEsol forces on displaced atoms in VASP, 4 runs (39 atoms): 1,169 to 1,740 s each on 32 vCPUs (AMD EPYC).", "r²SCAN+rVV10 relaxation in VASP, 3 runs (39 atoms): 1,021 to 1,660 s each on 32 vCPUs (AMD EPYC).", "PBEsol permittivity and Born charges by perturbation theory in VASP, 2 runs (39 atoms): 1,793 to 2,261 s each on 32 vCPUs (AMD EPYC, Intel Xeon).", "r²SCAN+rVV10 forces on displaced atoms in VASP, 5 runs (39 atoms): 636 to 1,317 s each on 32 vCPUs (AMD EPYC, Intel Xeon).", "r²SCAN+rVV10 relaxation under constant forces in VASP, 3 runs (39 atoms): 952 to 1,379 s each on 32 vCPUs (AMD EPYC, Intel Xeon).", "r²SCAN+rVV10 levels on a fine mesh in VASP (39 atoms): 511 s on 32 vCPUs (AMD EPYC).", "PBEsol relaxation under constant forces in VASP (39 atoms): 791 s on 32 vCPUs (AMD EPYC).", "PBEsol levels on a fine mesh in VASP, 2 runs (39 atoms): 425 to 571 s each on 32 vCPUs (AMD EPYC, Intel Xeon).", "LDA relaxation in VASP (39 atoms): 375 s on 32 vCPUs (AMD EPYC).", "LDA forces on displaced atoms in VASP, 3 runs (39 atoms): 154 to 1,348 s each on 32 vCPUs (AMD EPYC, Intel Xeon).", "LDA permittivity and Born charges by perturbation theory in VASP (39 atoms): 1,142 s on 32 vCPUs (AMD EPYC).", "LDA relaxation under constant forces in VASP (39 atoms): 276 s on 32 vCPUs (Intel Xeon).", "LDA levels on a fine mesh in VASP (39 atoms): 679 s on 32 vCPUs (AMD EPYC).", "HSE06 single point in VASP (39 atoms): 1,210 s on 32 vCPUs (AMD EPYC).", "dielectric-dependent hybrid single point in VASP (39 atoms): 1,211 s on 32 vCPUs (AMD EPYC)."]}